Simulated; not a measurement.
{"formula": "Mg5ZnIn2", "space_group": "P6_3/mmc", "property": "plasma frequency and Fermi velocity", "method": {"name": "r²SCAN", "program": "The DFT code and BoltzTraP2 26.3.1", "known_error": "In our tests on 28 metals, its plasma frequencies missed the measured ones by 13% in the median and were mostly too high, most of all in the magnets Fe and FeSn, at 1.7 and 2.6 times the measured."}, "notes": ["BoltzTraP2 interpolated the bands from 2168 irreducible k-points. The sums over the Fermi surface are at 300 K, without spin–orbit coupling. The plasma frequency is Drude's, unscreened. All electrons are taken to have one mean free path λ, which isn't calculated. Correlations that make electrons heavier are left out."], "structure": {"cell": {"a": 4.786, "c": 18.462}, "sites": [["Mg", "2c", "1/3", "2/3", 0.25], ["Mg", "4e", 0, 0, 0.1637], ["Mg", "4f", "1/3", "2/3", 0.0533], ["Zn", "2d", "1/3", "2/3", 0.75], ["In", "4f", "1/3", "2/3", 0.6051]], "relaxed_in": "r²SCAN", "starting_structure": "a calculated one from the Alexandria database"}, "values": {"plasma_frequency_eV": 4.81, "rms_fermi_velocity_1e5_m_per_s": 8.32, "resistivity_times_mean_free_path_1e-16_ohm_m2": 18.4, "lowest_plasma_frequency_eV": 3.99, "highest_plasma_frequency_eV": 5.17, "resistivity_times_mean_free_path_along_best_axis_1e-16_ohm_m2": 15.5, "resistivity_times_mean_free_path_along_worst_axis_1e-16_ohm_m2": 29.3}, "ground_state": {"method": "r²SCAN", "program": "dft", "energy_above_hull_meV_per_atom": 73, "magnetic_order": "none"}, "notes_on_the_results": {"notes": ["The plasma frequency is 5.17 eV in the ab plane and 3.99 along c, with a root mean square of 4.81. On their own k-mesh, these sums have 0.29 states per eV and atom at the Fermi level.", "The resistivity times λ is 15.5 × 10⁻¹⁶ Ω m² in the ab plane and 29.3 along c, with a harmonic mean of 18.4."]}, "run_times": {"this_property": ["r²SCAN single point with band energies, 12 runs (16 atoms, 192 k-points): from 10 s (bands at 300 k-points) to 88 s (bands at 1,084 k-points) on 16 vCPUs, summing to 5.6 min.", "BoltzTraP2, band interpolation and Boltzmann transport, 6 runs (16 atoms, 13 bands): from 8 s (28 irreducible k-points) to 52 s (2,168 irreducible k-points) on 4 vCPUs (AMD EPYC), summing to 2.0 min.", "Together these used 97 vCPU-minutes."]}}